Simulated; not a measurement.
{"formula": "Ac4PdO7", "space_group": "C2/m", "property": "spin–orbit splittings at the band edges", "method": {"name": "r²SCAN with spin–orbit coupling", "program": "dft", "known_error": "In our tests on 11 semiconductors with no atom heavier than tellurium, r²SCAN's split-off energies were typically 5% under the measured ones (in Carrier and Wei, arXiv:cond-mat/0403409), while its gaps are usually too narrow, and its spin splittings have had only one test against measurement (Sakano et al., arXiv:1205.3005)."}, "notes": ["The bands, and so the gap, were made self-consistent with spin–orbit coupling, with no atom moved.", "The crystal has an inversion, which with time reversal keeps every level twofold, so no band's spins are split.", "Coordinates of k are in the reciprocal axes of the conventional cell."], "caution": "The crystal's structure or ground state is in some doubt; see the notes after the results.", "structure": {"cell": {"a": 13.926, "b": 4.163, "c": 9.623, "beta": 132.91}, "sites": [["Pd", "2a", 0, 0, 0], ["Ac", "4i", 0.2539, 0, 0.8454], ["Ac", "4i", 0.4173, 0, 0.6183], ["O", "2b", 0, 0.5, 0], ["O", "4i", 0.0855, 0, 0.8924], ["O", "4i", 0.2049, 0, 0.556], ["O", "4i", 0.3683, 0, 0.3036]], "relaxed_in": "r²SCAN", "starting_structure": "a calculated one from the Alexandria database"}, "values": {"r²SCAN_gap_without_the_coupling_eV": 0.55, "r²SCAN_gap_with_the_coupling_eV": 0.54, "valence_top_at": "near k = (0, 0.48, 0)", "conduction_bottom_at": "zone-boundary point k = (1, 0, −0.5)", "valence_spin_splitting_meV": 0, "valence_spin_splitting_coefficient_α_eV_Å": 0, "conduction_spin_splitting_meV": 0, "conduction_spin_splitting_coefficient_α_eV_Å": 0}, "ground_state": {"method": "r²SCAN", "program": "dft", "energy_above_hull_meV_per_atom": 0, "magnetic_order": "none"}, "notes_on_the_results": {"notes": ["Without the coupling, neither edge is a threefold level that lies clear of the other bands, so no split-off energy is given.", "The remaining notes are on the crystal's structure and ground state.", "In our tests on compounds of Rh, Ir, Pd, Pt or Au with oxygen or a halogen, so narrow a gap in r²SCAN was typically 45 to 65% narrower than HSE06's, which may itself be too wide."]}, "run_times": {"this_property": ["r²SCAN+SOC single point with band energies (12 atoms, 81 k-points, with a search for the band edges over many further k-points): 4.7 min on 16 vCPUs (AMD EPYC)."]}}